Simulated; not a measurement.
{"material": "amorphous SiO₂/largely crystalline HfO₂ with an oxide layer of 75% Zr and 25% La", "family": "dipole layers between amorphous silica and largely crystalline hafnia", "design": {"dopant": "La", "codopant": "Zr", "share": 75}, "added_cations_1e14_per_cm2": {"La": 1.81, "Zr": 5.44}, "method": "Learned potentials made this structure. NEP89 quenched the two films, and PET-MAD relaxed them, and then, with every mass set to 25 u, melted the middle of the stack at 5000 K, held it at 3200 K for 4.5 ps, cooled it to 1400 K in 9 ps and then to 100 K, and relaxed it. r²SCAN at 500 eV (PAW, Γ point, dipole correction) then relaxed it for up to 12 steps, towards 0.12 eV/Å. Atoms tagged 0 stayed where the potentials put them, and those tagged 2 moved as one body. The undoped stacks' and crystalline oxides' values were calculated beforehand in the DFT code, with the same PAW files. A threshold shift is the vacuum step of a blank, which is the same stack with a layer of HfO₂, less this stack's.", "check_against_measurements": "This method missed its check: for six elements, differences between mean shifts were 0.32 V off, where 0.25 was allowed and predicting no change gives 0.44. That supports a large change's direction, and not its size. The other quantities are unchecked. No measured shift was compared for Zr.", "limits": "There is no silicon channel, gate metal or fixed charge, and the layer was put at the interface by hand. The potentials have no explicit long-range electrostatics. PET-MAD's energies favour large dipoles more than r²SCAN's do, so it probably exaggerates differences between layers. The slab's free faces can set its gap. The melt's height is fixed by an assumed volume for each oxide, which the added thickness mostly repeats.", "note": "This is one small glass. Its step scatters from glass to glass by 0.6 to 1.2 V, depending on the layer, so only the mean of many is a prediction. A state's shares are as the DFT code divides it among the atoms, and another division would give other shares.", "zero_of_the_shifts": "The blank only adds HfO₂ to HfO₂, which should shift nothing, yet its vacuum step lies 0.26 ± 0.05 V from that of the stack with no layer, for an unknown cause. So the zero of these shifts is unsure by about that much, and those from the blank were mostly more negative than the measured ones. This layer's mean shift is negative from the blank and positive from the stack with no layer, so the calculation doesn't show which way it moves a threshold.", "threshold_shift_of_all_cells_V": {"mean": -0.254, "standard_error": 0.067, "cells": 128, "mean_from_the_stack_with_no_layer": 0.01}, "r2SCAN": {"vacuum_step_hafnia_less_silica_eV": -0.778, "slab_gap_eV": 4.054, "highest_filled_state_shares": {"Si": 0.0, "O": 0.95, "Hf": 0.05, "Zr": 0.0, "La": 0.0}, "lowest_empty_state_shares": {"Si": 0.01, "O": 0.34, "Hf": 0.12, "Zr": 0.52, "La": 0.01}, "threshold_shift_V": -1.624, "largest_force_left_eV_per_angstrom": 0.106, "dopants": {"La": {"effective_coordination_number": 6.01, "oxygen_bond_angstrom": 2.483, "share_of_its_oxygens_on_Si": 0.69, "share_of_its_oxygens_on_Hf": 0.31}, "Zr": {"effective_coordination_number": 4.82, "oxygen_bond_angstrom": 2.06, "share_of_its_oxygens_on_Si": 0.54, "share_of_its_oxygens_on_Hf": 0.5}}, "Si_O_Si_bridges": 40, "oxygens_on_one_Si": 16, "O_O_bonds": 0}, "structure_from_the_learned_potentials": {"cell_angstrom": [10.5, 10.5, 29.0], "elements": "Si O O O O O Si Si Si O O Si O O O O Si O Si O O Si Si O O O Si O O Si O O Si Si O Si O Si O O Si Si Si O O O O O Si O O O O O O O O O Si O O O Si O Si O Si O O O Si O Hf Hf Hf O O O O O O O O O O O O Hf Hf Hf O O Hf Hf Hf O Hf Hf O Hf Hf O O O O O Hf O O O Hf Hf O Hf O O O Hf O Hf O O O O O O O O Hf O O O O O O Hf Hf Hf O Hf O O O O O Zr O O O O Zr Zr O Zr Zr O O O La O O O Zr La O O O", "tags": "11100010111010010101100000010100011110001100100101010010101101101001010122221122211221111112112221212121112211112111221221111222221221212221112211111111111111111111111", "positions_angstrom": [[9.425, 5.001, 11.401], [9.059, 5.266, 9.854], [4.067, 0.29, 9.388], [1.648, 9.165, 5.627], [3.771, 7.743, 5.249], [7.476, 1.032, 5.89], [2.597, 4.952, 15.095], [8.667, 5.42, 8.303], [6.904, 4.728, 13.032], [0.848, 1.611, 17.795], [5.511, 4.642, 12.155], [5.131, 8.196, 6.036], [8.002, 2.295, 17.672], [7.151, 5.95, 8.183], [3.136, 3.356, 7.192], [7.103, 6.317, 13.419], [9.757, 3.975, 6.281], [4.034, 6.886, 12.685], [4.71, 3.02, 7.164], [3.906, 4.816, 14.157], [1.878, 4.278, 9.398], [0.182, 9.459, 6.243], [2.316, 7.725, 5.945], [6.136, 0.165, 7.912], [9.752, 8.157, 5.906], [8.655, 4.036, 7.469], [6.038, 0.501, 6.353], [2.551, 3.708, 18.203], [9.465, 2.635, 5.476], [1.782, 3.827, 10.954], [4.958, 1.707, 6.226], [1.26, 6.576, 5.526], [10.224, 6.617, 6.091], [2.301, 0.967, 12.04], [2.855, 9.815, 19.91], [5.463, 1.112, 9.107], [5.569, 8.077, 17.462], [5.891, 5.716, 7.194], [1.317, 1.88, 8.494], [0.708, 3.971, 6.998], [3.801, 9.556, 10.414], [4.101, 5.3, 12.582], [0.189, 0.71, 8.653], [9.818, 6.382, 7.662], [8.83, 0.956, 12.461], [0.458, 9.828, 7.819], [9.933, 0.17, 5.527], [6.38, 0.964, 10.448], [9.016, 1.282, 6.244], [2.227, 2.289, 11.099], [6.062, 6.858, 6.02], [10.341, 0.457, 10.219], [9.345, 1.273, 7.864], [4.539, 5.926, 8.086], [3.577, 8.025, 9.84], [2.402, 7.455, 7.556], [10.058, 9.055, 12.105], [9.585, 5.311, 5.353], [10.082, 0.167, 11.828], [2.811, 4.804, 11.73], [4.741, 8.423, 7.607], [6.265, 0.799, 13.145], [9.744, 8.173, 15.662], [5.104, 2.772, 8.709], [6.315, 10.445, 11.751], [5.697, 9.625, 5.53], [1.774, 3.389, 8.063], [0.274, 4.086, 11.489], [5.662, 4.224, 6.595], [2.451, 9.994, 11.235], [3.788, 7.325, 8.362], [4.943, 9.58, 11.541], [4.378, 4.516, 23.311], [7.878, 9.768, 23.329], [6.127, 1.851, 22.214], [7.878, 0.736, 21.937], [5.2, 9.688, 15.4], [6.284, 5.477, 16.344], [6.129, 8.474, 23.698], [4.379, 3.263, 21.726], [7.881, 8.518, 21.744], [6.27, 7.399, 20.036], [5.492, 9.854, 19.329], [6.125, 5.663, 23.744], [6.124, 0.417, 23.75], [9.552, 2.244, 19.92], [6.072, 1.858, 20.12], [2.449, 5.759, 18.413], [4.307, 8.181, 19.413], [6.383, 6.022, 18.323], [0.909, 7.163, 18.102], [4.378, 0.735, 21.929], [9.715, 6.012, 18.353], [0.914, 3.02, 19.498], [4.377, 9.77, 23.326], [0.877, 0.737, 21.93], [0.877, 4.517, 23.316], [7.619, 3.063, 19.488], [4.38, 8.515, 21.743], [5.891, 10.079, 17.289], [7.876, 4.515, 23.315], [4.324, 1.065, 17.727], [2.628, 0.42, 23.747], [9.666, 6.577, 16.117], [6.532, 1.386, 15.698], [0.764, 4.996, 19.474], [2.629, 7.106, 22.223], [9.624, 3.224, 23.69], [2.541, 7.181, 20.1], [5.995, 3.9, 18.34], [4.235, 0.914, 19.719], [1.115, 8.694, 19.573], [9.631, 8.476, 23.7], [8.143, 8.654, 19.559], [8.068, 5.012, 19.202], [7.762, 10.032, 17.967], [7.878, 5.991, 21.931], [9.627, 1.854, 22.218], [4.359, 2.747, 15.775], [9.629, 7.107, 22.224], [2.629, 5.664, 23.744], [8.411, 8.484, 14.77], [0.522, 8.3, 14.658], [9.692, 7.375, 20.09], [2.551, 1.971, 20.128], [2.629, 3.224, 23.682], [0.873, 3.264, 21.732], [9.629, 0.419, 23.751], [2.628, 1.853, 22.213], [7.877, 3.264, 21.729], [4.381, 6.158, 18.773], [9.627, 5.664, 23.744], [0.879, 5.988, 21.93], [2.91, 8.633, 17.745], [0.878, 8.514, 21.742], [9.429, 0.729, 17.556], [0.878, 9.771, 23.325], [6.128, 7.106, 22.222], [6.126, 3.222, 23.683], [2.63, 2.189, 16.857], [8.088, 7.301, 18.093], [6.787, 3.631, 14.257], [4.379, 5.989, 21.926], [2.628, 8.476, 23.696], [1.369, 5.65, 14.272], [10.339, 4.658, 15.411], [8.14, 4.269, 12.07], [9.922, 9.838, 19.319], [9.327, 3.391, 14.446], [10.304, 9.272, 16.756], [4.718, 0.973, 14.621], [8.442, 7.926, 12.842], [9.714, 6.402, 12.188], [6.206, 3.377, 16.42], [1.996, 9.153, 16.064], [3.508, 1.176, 13.046], [9.218, 0.889, 15.6], [1.787, 3.578, 15.526], [1.712, 7.629, 12.829], [2.994, 5.817, 16.396], [7.353, 9.198, 11.845], [2.654, 0.516, 15.646], [8.154, 1.741, 14.208], [5.125, 7.283, 15.116], [10.118, 4.296, 17.3], [3.03, 8.246, 14.689], [0.856, 0.74, 12.7]]}, "structure_after_r2SCAN": {"cell_angstrom": [10.5, 10.5, 29.0], "elements": "Si O O O O O Si Si Si O O Si O O O O Si O Si O O Si Si O O O Si O O Si O O Si Si O Si O Si O O Si Si Si O O O O O Si O O O O O O O O O Si O O O Si O Si O Si O O O Si O Hf Hf Hf O O O O O O O O O O O O Hf Hf Hf O O Hf Hf Hf O Hf Hf O Hf Hf O O O O O Hf O O O Hf Hf O Hf O O O Hf O Hf O O O O O O O O Hf O O O O O O Hf Hf Hf O Hf O O O O O Zr O O O O Zr Zr O Zr Zr O O O La O O O Zr La O O O", "tags": "11100010111010010101100000010100011110001100100101010010101101101001010122221122211221111112112221212121112211112111221221111222221221212221112211111111111111111111111", "positions_angstrom": [[9.437, 4.996, 11.385], [9.088, 5.277, 9.838], [4.068, 0.302, 9.363], [1.648, 9.165, 5.627], [3.771, 7.743, 5.249], [7.476, 1.032, 5.89], [2.622, 5.013, 14.959], [8.667, 5.42, 8.303], [6.898, 4.746, 12.95], [0.878, 1.701, 17.66], [5.527, 4.668, 12.038], [5.131, 8.196, 6.036], [8.018, 2.419, 17.531], [7.151, 5.95, 8.183], [3.136, 3.356, 7.192], [7.108, 6.33, 13.335], [9.757, 3.975, 6.281], [4.044, 6.928, 12.529], [4.71, 3.02, 7.164], [3.954, 4.9, 14.052], [1.864, 4.302, 9.375], [0.182, 9.459, 6.243], [2.316, 7.725, 5.945], [6.136, 0.165, 7.912], [9.752, 8.157, 5.906], [8.655, 4.036, 7.469], [6.038, 0.501, 6.353], [2.576, 3.818, 18.042], [9.465, 2.635, 5.476], [1.778, 3.83, 10.926], [4.958, 1.707, 6.226], [1.26, 6.576, 5.526], [10.224, 6.617, 6.091], [2.295, 0.976, 11.986], [2.866, 9.905, 19.713], [5.467, 1.123, 9.101], [5.673, 8.147, 17.313], [5.891, 5.716, 7.194], [1.317, 1.88, 8.494], [0.708, 3.971, 6.998], [3.809, 9.57, 10.392], [4.127, 5.345, 12.468], [0.189, 0.71, 8.653], [9.818, 6.382, 7.662], [8.834, 0.97, 12.401], [0.458, 9.828, 7.819], [9.933, 0.17, 5.527], [6.4, 0.982, 10.419], [9.016, 1.282, 6.244], [2.2, 2.288, 11.04], [6.062, 6.858, 6.02], [10.351, 0.46, 10.206], [9.345, 1.273, 7.864], [4.539, 5.926, 8.086], [3.569, 8.041, 9.823], [2.402, 7.455, 7.556], [10.064, 9.057, 12.043], [9.585, 5.311, 5.353], [10.088, 0.17, 11.807], [2.821, 4.804, 11.671], [4.741, 8.423, 7.607], [6.287, 0.818, 13.094], [9.754, 8.249, 15.571], [5.104, 2.772, 8.709], [6.336, 10.46, 11.714], [5.697, 9.625, 5.53], [1.774, 3.389, 8.063], [0.274, 4.074, 11.47], [5.662, 4.224, 6.595], [2.447, 10.001, 11.186], [3.788, 7.325, 8.362], [4.958, 9.6, 11.502], [4.406, 4.628, 23.142], [7.906, 9.88, 23.16], [6.156, 1.963, 22.045], [7.906, 0.848, 21.768], [5.189, 9.748, 15.282], [6.307, 5.543, 16.204], [6.158, 8.586, 23.529], [4.407, 3.374, 21.557], [7.91, 8.629, 21.574], [6.313, 7.501, 19.874], [5.513, 9.949, 19.164], [6.154, 5.775, 23.574], [6.153, 0.529, 23.581], [9.58, 2.348, 19.739], [6.106, 1.95, 19.953], [2.485, 5.87, 18.253], [4.338, 8.276, 19.237], [6.424, 6.136, 18.16], [0.96, 7.288, 17.934], [4.406, 0.847, 21.76], [9.764, 6.113, 18.206], [0.948, 3.141, 19.334], [4.406, 9.882, 23.157], [0.906, 0.848, 21.76], [0.906, 4.629, 23.147], [7.642, 3.184, 19.343], [4.408, 8.627, 21.573], [5.93, 10.174, 17.138], [7.904, 4.627, 23.145], [4.364, 1.181, 17.578], [2.656, 0.532, 23.578], [9.689, 6.645, 15.998], [6.529, 1.426, 15.634], [0.808, 5.12, 19.334], [2.658, 7.217, 22.054], [9.652, 3.336, 23.52], [2.571, 7.289, 19.932], [6.011, 4.022, 18.234], [4.266, 1.013, 19.563], [1.122, 8.795, 19.45], [9.659, 8.588, 23.53], [8.165, 8.751, 19.402], [8.122, 5.12, 19.026], [7.791, 10.143, 17.837], [7.907, 6.103, 21.762], [9.655, 1.966, 22.049], [4.366, 2.836, 15.635], [9.658, 7.219, 22.055], [2.658, 5.776, 23.575], [8.406, 8.548, 14.69], [0.512, 8.344, 14.545], [9.733, 7.482, 19.93], [2.584, 2.076, 19.952], [2.657, 3.336, 23.512], [0.901, 3.375, 21.563], [9.657, 0.531, 23.582], [2.656, 1.965, 22.043], [7.906, 3.376, 21.56], [4.417, 6.259, 18.607], [9.656, 5.776, 23.575], [0.908, 6.1, 21.761], [3.047, 8.7, 17.524], [0.906, 8.626, 21.573], [9.454, 0.845, 17.47], [0.906, 9.882, 23.156], [6.157, 7.218, 22.053], [6.155, 3.334, 23.514], [2.648, 2.27, 16.728], [8.149, 7.418, 17.931], [6.777, 3.649, 14.166], [4.407, 6.101, 21.756], [2.656, 8.588, 23.527], [1.4, 5.706, 14.13], [10.357, 4.727, 15.269], [8.135, 4.264, 12.003], [9.943, 9.953, 19.194], [9.339, 3.447, 14.329], [10.325, 9.364, 16.64], [4.714, 1.037, 14.531], [8.447, 7.935, 12.788], [9.724, 6.392, 12.172], [6.203, 3.441, 16.33], [2.005, 9.23, 15.932], [3.535, 1.202, 12.935], [9.236, 0.964, 15.508], [1.819, 3.641, 15.379], [1.715, 7.682, 12.698], [3.014, 5.908, 16.238], [7.365, 9.209, 11.782], [2.682, 0.591, 15.528], [8.161, 1.796, 14.136], [5.098, 7.35, 15.018], [10.215, 4.381, 17.167], [3.017, 8.344, 14.517], [0.866, 0.736, 12.676]]}, "run_times": ["melt and quench of 2 cells with the learned potential PET-MAD, 64 runs (167 atoms): 2,457 to 5,868 s each on 4 vCPUs (AMD EPYC, Intel Xeon).", "r²SCAN relaxation, 128 runs (167 atoms): 83 to 925 s each on 16 vCPUs (AMD EPYC, Intel Xeon).", "HSE06 single point, 4 runs (167 atoms): 431 to 597 s each on 16 vCPUs (AMD EPYC)."]}